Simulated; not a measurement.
{"material": "ZrO2 with Ga on 6.25% of the cation sites and compensating vacancies on 1.56% of the O sites, as a (111) film at -3% biaxial strain", "wanted": "its permittivity, stiffness and piezoelectric constants", "series": ["Fluorite oxides with 2 Ga on cation sites and 1 anion vacancy, in a cell of 32 formula units, as a (111) film at -3% strain: the host changes", "ZrO2 with 2 X on cation sites and 1 anion vacancy, in a cell of 32 formula units, as a (111) film at -3% strain: the element X changes", "ZrO2 with 2 Ga on cation sites and 1 anion vacancy, in a cell of 32 formula units, as a (111) film: the strain changes"], "method": "Plane-wave PAW DFT in our DFT code, at 0 K, in a neutral periodic cell of 32 formula units, Zr30Ga2O63, with a smooth cutoff centred at 570 eV (510 in HSE06). Structures were searched with the learned potential PET-MAD, and relaxed on the forces of r²SCAN+rVV10. The cations are in one fixed quasi-random arrangement. Vacancies and guest anions are on the lowest sites that a search of each stress-free phase found. The search for the tetragonal phase leans against forms in which Hf and Zr lose their eighth bond, so such a form can lie lower. The film is a bulk cell with no surfaces, whose plane is held at this strain from the same composition's stress-free polar phase (positive is tensile). It can stretch and shear out of that plane. The other phases are clamped to that plane, each in the lowest of the orientations that fit it best. One that wasn't found may last in an orientation that fits less well. Values in r²SCAN, PBEsol and LDA are each relaxed again in that functional, on its own lattice. Gaps are between the last filled and the first empty level on four k-points that include Γ, after a search for lower electronic states, and HSE06's are on the r²SCAN+rVV10 structures. Optical permittivities and Born charges are by perturbation theory, on k-points that our DFT code refines. The ions' harmonic response, the stiffness and the Berry phases are by finite differences on the k-point (¼, ¼, ¼).", "definitions": "Permittivities are relative and at fixed strain, stiffnesses are at fixed field, and piezoelectric constants are the proper ones. All are those of one domain, with no part from moving walls, hopping defects or a change of phase. Axes 1, 2 and 3 are x, y and z, which lie along or near each cell's a, b and c. In the polar phase a is the long axis, and c points along the polarisation as counted from the fluorite structure. The tetragonal phase has a cell like the fluorite's, and its fourfold axis is that of its largest shift, which is usually a. d33f is along the normal of the film, with the plane across it clamped. A mean is a third of the trace. Stiffnesses are the slopes of the stress in the strained state, and C13 is that of σ3. The effective polar frequency is that at which one vibration with all the Born charges' strength would give the ions' part of the permittivity. The shifts are means along axis 3, for a field or a strain along it, and linearity is tested only there. Coordinations are Hoppe's effective ones.", "known_errors": ["Mean errors of r²SCAN+rVV10 against measurements at room temperature, with marks that were set beforehand: monoclinic and polar fluorites' static permittivity, 17% on 4 values (mark 25%); bulk yttria-stabilised zirconia's static permittivity, 21% on 4 values (mark 20%) and 44% on 1 change with doping, which misses; doped tetragonal and cubic films' static permittivity, 41% on 6 values (mark 25%), which misses; yttria-stabilised zirconia's optical permittivity, 9% on 1 value (mark 10%).", "For HfO2 and its alloys alone, the sizes were off by these amounts: static permittivity −31 to +145% (8 values).", "For ZrO2 and its alloys alone, the sizes were off by these amounts: static permittivity −11 to +27% (6 values); optical permittivity +9% (1 value).", "Laboratories differ by up to about half on these permittivities. Stiffnesses, piezoelectric constants, strained films and uncompensated vacancies weren't checked against measurements.", "Against denser k-meshes, in one or two doped cells, the semilocal permittivities, stiffnesses and e33 moved by 0.2% at most, and the shears' e by under 2%, but the one k-point splits tetragonal HfO2's two equal principal values by up to 6%.", "In 16 polar cells VASP, along our DFT code's patterns of shifts, differed on average by 2.9% in the ions' part of ε33, 3.7% in e33 and 0.6% in C33.", "In 3 doped hafnias, the standard deviation between two or three quasi-random arrangements was 0 to 2% in the monoclinic phase's mean static permittivity, 1 to 5% in the polar one's, 18 to 39% in the tetragonal one's and 7 to 43% in e33.", "In 5 doped zirconias, the standard deviation between two or three quasi-random arrangements was 0 to 1% in the monoclinic phase's mean static permittivity, 1 to 10% in the polar one's, 2 to 7% in the tetragonal one's and 3 to 32% in e33."], "doubts": ["Some of these results are doubtful; see the notes after them."], "phases": {"polar orthorhombic (Pca2₁)": {"not_found": "It relaxed to a structure nearer to the tetragonal phase. It ended 0.29 Å rms from the pure tetragonal phase, with 0 atoms over 0.7 Å from its sites, and 17% of the way to the polar phase."}, "tetragonal (P4₂/nmc)": {"orientation": "It has its fourfold axis at about 55° to the film's normal.", "mean_static_permittivity": {"r²SCAN+rVV10": 32.0, "r²SCAN": 29.5, "PBEsol": 34.8, "LDA": 33.4}, "static_permittivity_normal_to_the_film": {"r²SCAN+rVV10": 37.7, "r²SCAN": 31.8, "PBEsol": 42.1, "LDA": 42.2}, "static_permittivity's_principal_values": {"r²SCAN+rVV10": [18.5, 32.1, 45.4], "r²SCAN": [17.8, 31.7, 39.1], "PBEsol": [19.6, 34.2, 50.6], "LDA": [20.1, 31.0, 49.2]}, "mean_optical_permittivity": {"r²SCAN+rVV10": 4.96, "r²SCAN": 4.88, "PBEsol": 5.4, "LDA": 5.44}, "gap_eV": {"r²SCAN+rVV10": 4.3, "r²SCAN": 4.22, "PBEsol": 3.86, "LDA": 3.93, "HSE06": 5.43}, "lattice_constants_A": {"r²SCAN+rVV10": [5.228, 5.057, 5.068], "r²SCAN": [5.297, 5.088, 5.098], "PBEsol": [5.22, 5.051, 5.061], "LDA": [5.131, 5.004, 5.014]}, "share_of_Hf_and_Zr_with_eight_bonds_of_those_that_vacancies_allow": {"r²SCAN+rVV10": 0.69, "r²SCAN": 0.19, "PBEsol": 0.69, "LDA": 0.84}, "what_explains_them_in_r²SCAN+rVV10": {"angles_deg": [86.7, 87.1, 86.9], "volume_per_cation_site_A3": 33.35, "density_g_per_cm3": 6.043, "by_element": {"Ga": {"coordination": 4.1, "bond_A": 1.882, "bader_charge_e": 2.01, "mean_born_charge_e": 3.4, "shift_against_O_pm_per_MV_per_cm": 1.2}, "Zr": {"coordination": 6.5, "bond_A": 2.137, "bader_charge_e": 2.69, "mean_born_charge_e": 5.33, "shift_against_O_pm_per_MV_per_cm": 1.38}, "O": {"coordination": 3.2, "bond_A": 2.121, "bader_charge_e": -1.34, "mean_born_charge_e": -2.64}}, "mean_stress_in_the_plane_GPa": -3.0, "anions'_mean_tetragonal_shift_along_a_b_c_A": [0.29, 0.01, 0.04], "vacancies'_and_guest_anions'_sites": [{"what": "anion vacancy", "bonded_sites": ["Ga", "Zr", "Zr", "Zr"], "nearest_dopant_A": 2.3}], "effective_polar_frequency_per_cm": 258, "ions'_part_of_the_permittivity_33": {"linear": 33.1, "between fields of ±1 MV/cm": 33.5}}}, "monoclinic (P2₁/c)": {"not_found": "It relaxed to a structure nearer to the tetragonal phase. It ended 0.34 Å rms from the pure tetragonal phase, with 2 atoms over 0.7 Å from its sites, and 40% of the way to the monoclinic phase."}}, "changes": {"from": "ZrO2 with Ga on 6.25% of the cation sites and compensating vacancies on 1.56% of the O sites, as a (111) film at 0% biaxial strain", "the tetragonal phase's static permittivity normal to the film, with its fourfold axis at about 55° to the film's normal": {"r²SCAN+rVV10": -3.1, "r²SCAN": -12.8, "PBEsol": -1.4, "LDA": 6.1, "methods_agree_on_the_sign": "no"}}, "r²SCAN+rVV10_structure_of_the_tetragonal_phase": {"cell_A": [[10.447, 0.31, 0.276], [0.241, 10.108, 0.276], [0.241, 0.31, 10.128]], "fractional_positions": {"Ga": "0.9829 0.9928 0.9904; 0.2606 0.5084 0.2610", "Zr": "0.9962 0.9971 0.4941; 0.9885 0.2307 0.2322; 0.9965 0.2279 0.7512; 0.9890 0.4809 0.9918; 0.9916 0.4840 0.5093; 0.9968 0.7589 0.2328; 0.0052 0.7522 0.7541; 0.2554 0.0093 0.2632; 0.2530 0.0058 0.7655; 0.2536 0.2632 0.0227; 0.2511 0.2637 0.5091; 0.2451 0.5008 0.7596; 0.2512 0.7550 0.0101; 0.2610 0.7583 0.5085; 0.4927 0.9955 0.0019; 0.4987 0.9955 0.5030; 0.4989 0.2481 0.2511; 0.4943 0.2484 0.7478; 0.4947 0.4976 0.9933; 0.4995 0.4953 0.4915; 0.4955 0.7385 0.2458; 0.4926 0.7423 0.7455; 0.7472 0.0002 0.2575; 0.7463 0.0024 0.7576; 0.7410 0.2504 0.9996; 0.7497 0.2537 0.5018; 0.7690 0.5092 0.2616; 0.7545 0.5099 0.7582; 0.7500 0.7506 0.0094; 0.7599 0.7558 0.5131", "O": "0.1507 0.1263 0.1342; 0.0995 0.1296 0.3782; 0.1513 0.1215 0.6296; 0.0870 0.0931 0.8755; 0.0924 0.3703 0.1255; 0.1583 0.4212 0.3912; 0.0962 0.3633 0.6311; 0.1456 0.3588 0.8763; 0.1589 0.6374 0.1697; 0.1509 0.6148 0.6091; 0.0973 0.6096 0.8790; 0.0863 0.8719 0.0884; 0.1500 0.8538 0.3551; 0.1003 0.8652 0.6057; 0.1651 0.8410 0.8425; 0.3988 0.1313 0.1342; 0.3472 0.1216 0.3874; 0.4003 0.1251 0.6342; 0.3403 0.1240 0.8891; 0.3421 0.3912 0.1426; 0.4077 0.3620 0.3917; 0.3458 0.3756 0.6345; 0.3945 0.3723 0.8850; 0.4088 0.6408 0.1084; 0.3486 0.6196 0.3686; 0.4013 0.6274 0.6193; 0.3462 0.6218 0.8711; 0.3408 0.8833 0.1273; 0.4035 0.8716 0.3797; 0.3519 0.8777 0.6275; 0.4024 0.8724 0.8810; 0.6474 0.1200 0.1280; 0.5999 0.1251 0.3795; 0.6484 0.1243 0.6269; 0.5921 0.1286 0.8807; 0.5899 0.3635 0.1115; 0.6543 0.3755 0.3642; 0.5967 0.3691 0.6160; 0.6442 0.3776 0.8659; 0.6544 0.6157 0.1290; 0.6107 0.6253 0.3759; 0.6505 0.6248 0.6255; 0.6017 0.6293 0.8764; 0.5945 0.8734 0.1355; 0.6525 0.8775 0.3907; 0.6029 0.8752 0.6379; 0.6503 0.8821 0.8900; 0.8987 0.1083 0.1104; 0.8466 0.1265 0.3654; 0.8995 0.1267 0.6155; 0.8368 0.1328 0.8613; 0.8407 0.3654 0.1259; 0.9077 0.3700 0.3731; 0.8450 0.3798 0.6194; 0.8947 0.3708 0.8708; 0.9086 0.6154 0.1260; 0.8761 0.6271 0.3798; 0.9036 0.6244 0.6328; 0.8488 0.6260 0.8791; 0.8387 0.8566 0.1425; 0.9024 0.8772 0.3781; 0.8522 0.8745 0.6333; 0.9028 0.8773 0.8838"}}, "notes_on_the_results": {"doubts": ["In r²SCAN+rVV10, r²SCAN and PBEsol the tetragonal cell has distorted with the cell's own period, and only 19 to 69% of the Hf and Zr that could have eight bonds keep them. That can halve its permittivity."]}, "run_times": ["one phase's search with PET-MAD, and its r²SCAN+rVV10 relaxations in our DFT code, 3 runs (95 atoms): 657 to 851 s each on 4 vCPUs (AMD EPYC).", "one phase's search with PET-MAD, and its r²SCAN+rVV10 relaxations in our DFT code, 3 runs (95 atoms): 830 to 1,547 s each on 8 vCPUs (AMD EPYC).", "one phase's r²SCAN+rVV10 relaxations in our DFT code as a clamped film, with starts and steps from PET-MAD, 3 runs (95 atoms): 193 to 356 s each on 8 vCPUs (AMD EPYC, Intel Xeon).", "r²SCAN+rVV10 relaxations and responses to fields and strains, for 1 phase, in our DFT code (95 atoms): 1,240 s on 16 vCPUs (AMD EPYC).", "the phases relaxed again in r²SCAN, in our DFT code, with steps from PET-MAD (95 atoms): 143 s on 8 vCPUs (AMD EPYC).", "r²SCAN relaxations and responses to fields and strains, for 1 phase, in our DFT code (95 atoms): 723 s on 16 vCPUs (Intel Xeon).", "the phases relaxed again in PBEsol, in our DFT code, with steps from PET-MAD (95 atoms): 90 s on 8 vCPUs (AMD EPYC).", "PBEsol relaxations and responses to fields and strains, for 1 phase, in our DFT code (95 atoms): 306 s on 16 vCPUs (Intel Xeon).", "the phases relaxed again in LDA, in our DFT code, with steps from PET-MAD (95 atoms): 302 s on 8 vCPUs (Intel Xeon).", "LDA relaxations and responses to fields and strains, for 1 phase, in our DFT code (95 atoms): 175 s on 16 vCPUs (AMD EPYC).", "HSE06 single points in our DFT code, with a search for lower electronic states (95 atoms): 446 s on 16 vCPUs (Intel Xeon)."]}